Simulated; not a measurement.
{"formula": "CuSe", "space_group": "P6_3/mmc", "property": "relaxed structure and ground state", "method": {"name": "OFR2", "program": "VASP 6.6.1", "in_general": "The crystal is relaxed with density functional theory in VASP, a plane-wave PAW code, using OFR2, a meta-GGA functional that takes the density's Laplacian in place of the orbitals' kinetic energy, with spin. DFT starts from a learned potential's guess (PET-MAD or PET-OMat) where that lies near the starting structure, and from the starting structure too where the guess goes far. A few collinear magnetic orders are tried wherever a moment survives, and the relaxation keeps the starting symmetry unless such an order lowers it. All this is at 0 K, for perfectly ordered crystals, without zero-point energy, spin–orbit coupling, a Hubbard U or long-range dispersion forces. VASP gives the energies, forces and stresses, and our own optimiser moves the atoms and the cell, with the stress corrected for the finite cutoff. In our tests 14 of 17 magnets with up to four atoms gave a result, for 4 to 38 core-hours each, and most larger ones hadn't after three hours on 16 CPUs. Its stress missed its energy's slope by enough to move the volumes of elemental H, Mn and Fe by 4 to 5%, and its forces on Zr were noisy by up to 0.08 eV/Å. Two elements that it doesn't take here converged in it to energies that seem too low by over 0.1 eV per atom, and a compound could do the same.", "caveats": ["In our tests this functional took one or more elements, which it isn't run on, to energies that seem too low by over 0.1 eV per atom. A compound could do the same."]}, "values": {"volume_Å3_per_atom": 19.49, "density_g_per_cm3": 6.07, "formation_energy_eV_per_atom": -0.145, "band_gap_eV": 0.0, "magnetic_order": "none"}, "structure": {"cell": {"a": 3.962, "c": 17.203}, "sites": [["Cu", "2c", "1/3", "2/3", 0.25], ["Cu", "4f", "1/3", "2/3", 0.6081], ["Se", "2d", "1/3", "2/3", 0.75], ["Se", "4e", 0, 0, 0.0699]], "relaxed_in": "OFR2", "starting_structure": "a calculated one from the Materials Project", "before_relaxation": {"space_group": "P6_3/mmc", "cell": {"a": 4.021, "c": 17.485}, "sites": [["Cu", "2c", "1/3", "2/3", 0.25], ["Cu", "4f", "1/3", "2/3", 0.6077], ["Se", "2d", "1/3", "2/3", 0.75], ["Se", "4e", 0, 0, 0.0695]]}}, "notes_on_the_results": {"notes": ["Relaxed CuSe: space group P6_3/mmc, 12 atoms in the primitive cell, 19.49 Å³ per atom, 6.07 g/cm³", "Neighbours: Cu1 has 3 Se at 2.29 Å [CuSe₃ trigonal plane]. Cu2 has 4 Se (3 at 2.38 and 1 at 2.44 Å) [CuSe₄ tetrahedron, angles 106 to 113°]. Se1 has 5 Cu (3 at 2.29 and 2 at 2.44 Å). Se2 has 3 Cu at 2.38 Å and 1 Se at 2.41 Å. The shortest Cu–Cu distance is 3.35 Å.", "Formation energy: −0.145 eV per atom, from fcc Cu (space group Fm-3m) and trigonal Se (space group P3_121).", "Magnetism: no moments. No lower state came from starting with parallel spins.", "Band gap (OFR2): none, so it is a metal. The density of states at the Fermi level, averaged over about 0.1 eV, is 0.30 per eV per atom."]}, "run_times": {"this_calculation": ["VASP, OFR2 single point, 3 runs (12 atoms, light settings): from 1.9 min (128 k-points) to 4.1 min (50 k-points, spin-polarised) on 4 vCPUs, summing to 9.6 min.", "VASP, OFR2 single point (12 atoms, 300 k-points): 74 s on 16 vCPUs (Intel Xeon).", "The learned potential PET-OMat, finite-difference Hessian to precondition DFT's relaxation, 2 runs (12 atoms): 6 to 9 s each on 4 vCPUs.", "VASP, OFR2 relaxation, 2 runs (12 atoms, 3 steps): 2.0 min (128 k-points) and 3.8 min (300 k-points) on 16 vCPUs.", "VASP, OFR2 single point with band energies (12 atoms, 300 k-points, bands at 66 k-points): 3.4 min on 16 vCPUs (AMD EPYC).", "Together these used 3.4 vCPU-hours."]}}